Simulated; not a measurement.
{"formula": "BeGeAsP", "space_group": "Cc", "property": "band gap", "method": {"name": "HSE06, without phonons or spin–orbit coupling, but for the values that name the coupling", "program": "dft", "known_error": "In our tests on 150 semiconductors to which it gave 1 to 4 eV, HSE06 missed the measured gap by 0.3 eV on average, and was up to about 1 eV too narrow in ionic ones."}, "notes": ["HSE06's band edges were sought on its k-mesh, at points where the ground state's bands lie at or near their edges, and where its own levels pointed to a narrower gap. So a place that symmetry doesn't fix is usually taken from those bands, and is only rough.", "In our tests on 16 gaps under 4 eV, HSE06 with the coupling was 0.2 eV narrower than measured on average, and it can be 1 eV narrower in an ionic crystal.", "Coordinates of k are in the reciprocal axes of the conventional cell."], "values": {"band_gap_eV": 1.39, "gap_type": "indirect", "valence_top_at": "Γ", "conduction_bottom_at": "near k = (0, 0, 0.45)", "least_direct_gap_eV": 1.73, "least_direct_gap_at": "Γ", "band_gap_with_spin_orbit_eV": 1.33}, "structure": {"cell": {"a": 7.485, "b": 7.485, "c": 6.491, "beta": 125.17}, "sites": [["Be", "4a", 0, 0.1336, 0], ["Ge", "4a", 0.0134, 0.3802, 0.5], ["As", "4a", 0.1179, 0.1106, 0.7502], ["P", "4a", 0.1448, 0.3625, 0.2499]], "relaxed_in": "r²SCAN", "starting_structure": "a calculated one from the Open Quantum Materials Database"}, "ground_state": {"method": "r²SCAN", "program": "dft", "energy_above_hull_meV_per_atom": 3, "band_gap_eV": 0.97, "magnetic_order": "none"}, "notes_on_the_results": {"notes": ["The gap with spin–orbit coupling is HSE06's, less the 0.06 eV that the coupling takes from the gap in r²SCAN on this structure."]}, "run_times": {"this_property": ["HSE06 single point with band energies (8 atoms, 5×5×5 k-mesh, bands at 5 k-points): 29 s on 16 vCPUs (Intel Xeon 6975P-C).", "r²SCAN+SOC single point with band energies (8 atoms, 5×5×5 k-mesh, with a search for the band edges over many further k-points): 18 s on 16 vCPUs (AMD EPYC).", "Together these used 13 vCPU-minutes.", "Of these, the runs added for a study of the band edges with spin–orbit coupling (methods run: r²SCAN+SOC) used 4.8 vCPU-minutes.", "A calculation may also rest on runs that weren't added for it."]}}